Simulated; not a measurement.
{"formula": "TlAs2O6", "space_group": "P-31m", "property": "refractive index and optical absorption", "method": {"name": "r²SCAN by independent particles, moved to HSE06's gap, without excitons, local fields, phonons or spin–orbit coupling", "program": "dft", "known_error": "In our tests on 54 crystals with direct gaps over 1.2 eV, it missed the refractive index measured below the gap by 3% on average, while Abbe numbers were about a quarter too high, and absorption near the edge was often only half the measured."}, "notes": ["If p, d or f levels of Tl form a band edge, spin–orbit coupling mixes them, which can shrink the spread between polarisations.", "The onsets share the error of HSE06's gap. In our tests on 150 semiconductors to which it gave 1 to 4 eV, HSE06 missed the measured gap by 0.3 eV on average, and was up to about 1 eV too narrow in ionic ones.", "The remaining notes are on the crystal's structure and ground state.", "The gap in r²SCAN is typically 20 to 30% too narrow, by our tests."], "values": {"refractive_index_at_long_wavelengths": 2.04, "electronic_permittivity": 4.14, "refractive_index_at_589_nm": 2.13, "refractive_index_at_589_nm_by_polarisation": {"across c": 2.09, "along c": 2.21}, "birefringence_at_long_wavelengths": 0.053, "birefringence_at_589_nm": 0.126, "abbe_number": null, "onset_of_direct_absorption_at_1_per_μm_eV": 2.59, "onset_above_band_gap_eV": 0.42, "onset_of_direct_absorption_at_10_per_μm_eV": 3.53, "direct_absorption_at_589_nm_per_μm": 0, "efficiency_of_an_ideal_solar_cell_0.5_μm_thick_by_direct_absorption_percent": 8.6}, "structure": {"cell": {"a": 4.868, "c": 11.154}, "sites": [["Tl", "1a", 0, 0, 0], ["Tl", "1b", 0, 0, 0.5], ["As", "4h", "1/3", "2/3", 0.2201], ["O", "6k", 0.3749, 0, 0.1227], ["O", "6k", 0.3809, 0, 0.6935]], "relaxed_in": "r²SCAN", "starting_structure": "a calculated one from the Open Quantum Materials Database"}, "ground_state": {"method": "r²SCAN", "program": "dft", "energy_above_hull_meV_per_atom": 0, "magnetic_order": "none"}, "notes_on_the_results": {"notes": ["Every transition is moved up by 0.70 eV, which makes the least direct gap 2.58 eV, as in HSE06. The band gap in HSE06 is 2.17 eV, and without phonons nothing is absorbed between the two.", "The transition across r²SCAN's least direct gap, at A, is allowed: its Kane energy 2|p|²/m is 2.75 eV, as a mean over polarisations (0.00 across c and 8.2 along c).", "Some polarisation reaches 1 per μm at 2.58 eV, and at 3.14 eV all of them do, a spread of 0.56 eV. By axis, it is first reached at 3.14 eV across c and 2.58 eV along c.", "Up to 10 eV, the mean ε₂, smoothed, has 5 peaks, of which the lowest in energy and the most prominent are 1.8 at 3.9 eV, 3.9 at 5.8 eV, 2.8 at 7.0 eV and 3.7 at 9.0 eV.", "The mean index rises by 0.1523 from 656 to 486 nm, for an Abbe number of 7.4, which doesn't count, since the crystal absorbs at or near those wavelengths.", "Sunlight (AM1.5G) offers 11.1 mA/cm² above the band gap of 2.17 eV, of which a film 500 nm thick on a mirror, with no reflection at its front, absorbs 5.0 by direct transitions. With only the radiative loss of a perfect absorber with that gap, a film's efficiency would be 8.6%. With so indirect a gap a real film also absorbs with a phonon's help, as silicon does, and could be far more efficient."]}, "run_times": {"this_property": ["HSE06 single point with band energies (18 atoms, 48 k-points, bands at 2 k-points): 25 s on 16 vCPUs (AMD EPYC).", "r²SCAN single point with independent-particle optics, 2 runs (18 atoms, 108 k-points): 20 s (1 k-point for the optics, 26 empty bands) and 12 min (51 empty bands) on 4 vCPUs (AMD EPYC).", "Together these used 55 vCPU-minutes."]}}